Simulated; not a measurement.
{"formula": "MnZr2Se4", "space_group": "C2/m", "property": "electric field gradients and quadrupole couplings", "method": {"name": "r²SCAN", "program": "dft", "known_error": "In our tests on 74 crystals, none a known magnet or with a U, 83 quadrupole couplings lay typically 10% from the measured ones, but small ones can be far off, and in four salts with nearly degenerate d orbitals Fe's Mössbauer splittings were mostly 1.6 to 3 times too large."}, "notes": ["The gradients are for atoms at rest. Vzz is the tensor's principal value of largest size. A coupling is the size of eQVzz/h, for the isotope's tabulated quadrupole moment Q (Stone, IAEA, INDC(NDS)-0833, 2021). A site's number counts its element's sites in the structure's order.", "The gradients are those of the magnetic state, whose order, uneven filling of the orbitals or slight distortion can give a site a gradient or an asymmetry that the structure's symmetry forbids. Where it makes a site's atoms differ, the largest is given. An NQR line leaves out the hyperfine field of that order, which would split it.", "The remaining notes are on the crystal's structure and ground state.", "Without a U, r²SCAN can turn an insulating sulfide or selenide with moments into a metal, as r²SCAN did GaV₄S₈ in our tests, though most such metals had no gap in HSE06 either.", "r²SCAN can give a metal moments that are too large, or that the real one lacks, and can choose the wrong order."], "caution": "Some of these results are doubtful; see the notes after them.", "structure": {"cell": {"a": 14.277, "b": 3.759, "c": 6.527, "beta": 117}, "sites": [["Mn", "2a", 0, 0, 0], ["Zr", "4i", 0.2517, 0, 0.2373], ["Se", "4i", 0.1175, 0, 0.7833], ["Se", "4i", 0.3765, 0, 0.7083]], "relaxed_in": "r²SCAN", "starting_structure": "a calculated one from the Alexandria database"}, "values": {"sites": {"Mn": {"Vzz_1e21_V_per_m2": -3.36, "asymmetry": 0.41, "Vzz_axis": "at 49° to its shortest bond (to Se)", "isotope": "55Mn", "quadrupole_coupling_size_MHz": 26.8, "highest_NQR_line_MHz": 7.81}, "Zr": {"Vzz_1e21_V_per_m2": -4.42, "asymmetry": 0.05, "isotope": "91Zr", "quadrupole_coupling_size_MHz": 18.8, "highest_NQR_line_MHz": 5.64}, "Se1": {"Vzz_1e21_V_per_m2": 4.5, "asymmetry": 0.75}, "Se2": {"Vzz_1e21_V_per_m2": -5.47, "asymmetry": 0.08}}}, "ground_state": {"method": "r²SCAN", "program": "dft", "energy_above_hull_meV_per_atom": 11, "magnetic_order": "antiferromagnetic"}, "notes_on_the_results": {"notes": ["By Löwdin's projections, Mn's d orbitals hold 5.47 electrons, and dxy + dx²−y² − (dxz + dyz)/2 − dz² is −0.14, with z along the axis of Vzz. These counts move charge from anions to cations, so they compare only between sites with like neighbours, and to about 0.03 electron. A positive imbalance makes Vzz more positive, but uneven p orbitals, which aren't counted, often outweigh it.", "At Zr, Se1 and Se2, a coarser mesh of k-points may change the gradient by up to a quarter, or by 0.04 × 10²¹ V/m² where it is small."]}, "run_times": {"this_property": ["r²SCAN single point with electric field gradients, 2 runs (14 atoms, spin-polarised): 42 s (400 k-points) and 91 s (735 k-points) on 16 vCPUs (AMD EPYC).", "r²SCAN single point (14 atoms, 384 k-points, spin-polarised): 94 s on 16 vCPUs (AMD EPYC).", "Together these used 61 vCPU-minutes."]}}